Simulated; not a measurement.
{"formula": "Rb3MgBr5", "space_group": "I4/mcm", "property": "band gap", "method": {"name": "HSE06, without phonons or spin–orbit coupling, but for the values that name the coupling", "program": "dft"}, "notes": ["Coordinates of k are in the reciprocal axes of the conventional cell."], "values": {"band_gap_eV": 4.91, "gap_type": "indirect", "valence_top_at": "zone-boundary point k = (0, 0, 1)", "conduction_bottom_at": "Γ", "least_direct_gap_eV": 5.07, "least_direct_gap_at": "Γ", "band_gap_with_spin_orbit_eV": 4.85}, "structure": {"cell": {"a": 9.033, "c": 15.218}, "sites": [["Rb", "4a", 0, 0, 0.25], ["Rb", "8h", 0.1553, 0.6553, 0], ["Mg", "4b", 0, 0.5, 0.25], ["Br", "4c", 0, 0, 0], ["Br", "16l", 0.1526, 0.6526, 0.3498]], "relaxed_in": "r²SCAN+rVV10", "starting_structure": "a calculated one from the Alexandria database"}, "ground_state": {"method": "r²SCAN+rVV10", "program": "dft", "energy_above_hull_meV_per_atom": 10, "band_gap_eV": 4.35, "magnetic_order": "none"}, "notes_on_the_results": {"notes": ["The gap with spin–orbit coupling is HSE06's, less the 0.06 eV that the coupling takes from the gap in r²SCAN on this structure."], "on_the_method": {"known_error": "In our tests on ten ionic halides to which it gave 4 to 6 eV, HSE06 was 1.1 to 2.6 eV narrower than the measured band gap."}}, "run_times": {"this_property": ["HSE06 single point with band energies (18 atoms, 2×2×2 k-mesh, bands at 1 k-point): 13 s on 16 vCPUs (AMD EPYC).", "r²SCAN single point, 2 runs (18 atoms): 8 s (16 k-points) and 15 s (75 k-points) on 4 vCPUs (AMD EPYC).", "r²SCAN single point with band energies (18 atoms, 16 k-points, bands at 37 k-points): 9 s on 16 vCPUs (AMD EPYC).", "r²SCAN single point with band energies, 2 runs (18 atoms, 16 k-points): 13 s (bands at 12 k-points) and 14 s (bands at 6 k-points) on 4 vCPUs (AMD EPYC).", "r²SCAN+SOC single point with band energies (18 atoms, 16 k-points, with a search for the band edges over many further k-points): 25 s on 16 vCPUs (AMD EPYC).", "Together these used 16 vCPU-minutes.", "Of these, the runs added for a study of the band edges with spin–orbit coupling (methods run: r²SCAN, r²SCAN+SOC) used 12 vCPU-minutes.", "A calculation may also rest on runs that weren't added for it."]}}